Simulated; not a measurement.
{"series": "Ions by the loss of Cl from MCl(NH2)2, in the gas", "what_changes": "the central atom, M", "about": "These values are gathered from the members' own records, and the series may have further members that aren't given here. A pair of members is compared in the methods that have both. The methods disagree on it if two put it in opposite orders, each by more than any stated margin, and it's otherwise too close to tell if one is within that margin. Signs are counted likewise. A percentage is null where the mean size is within the margin. Agreement between methods doesn't show that they're right.", "quantities": [{"quantity": "the threshold at 0 K of dissociative attachment, with the electron on what is lost, in eV", "methods_and_checks": ["A threshold is the least energy that an electron has to bring for the parts at rest, with no barrier or resonance calculated, and a negative one means that the step gives out energy. Single points in PySCF, in a triple-zeta basis with diffuse functions (quadruple zeta for CCSD(T)), on ωB97X-D3(BJ) structures, with a shared spin–orbit shift and, unless the value is vertical, zero-point energy. A member may never have been made. Each ion has the lowest form that any start reached. Other isomers weren't searched for, and may lie lower. Thresholds of attachment aren't checked against measurements."], "members": [{"member": "e⁻ + TiCl(NH2)2 → Ti(NH2)2 + Cl⁻", "ωB97M-V": 1.44, "PBE0-D3(BJ)": 1.48, "r²SCAN-D4": 1.55, "B2GP-PLYP-D3(BJ)": 1.55, "CCSD(T)": 1.63}, {"member": "e⁻ + ZrCl(NH2)2 → Zr(NH2)2 + Cl⁻", "note": "The methods disagree on the spin of Zr(NH2)2: the triplet is lower in PBE0-D3(BJ) and r²SCAN-D4, by up to 0.05 eV. The relaxed Zr(NH2)2 is taken as the singlet in every method. In ωB97M-V, Zr(NH2)2 is a mixture of spins (⟨S²⟩ is 0.58, against 0.00 for a pure singlet), and no energy is corrected for that.", "ωB97M-V": 1.89, "PBE0-D3(BJ)": 1.96, "r²SCAN-D4": 1.98, "B2GP-PLYP-D3(BJ)": 2.04, "CCSD(T)": 1.95}, {"member": "e⁻ + HfCl(NH2)2 → Hf(NH2)2 + Cl⁻", "ωB97M-V": 1.57, "PBE0-D3(BJ)": 1.81, "r²SCAN-D4": 2.14, "B2GP-PLYP-D3(BJ)": 1.7, "CCSD(T)": 1.54}, {"member": "e⁻ + BCl(NH2)2 → B(NH2)2 + Cl⁻", "ωB97M-V": 1.81, "PBE0-D3(BJ)": 1.7, "r²SCAN-D4": 1.59, "B2GP-PLYP-D3(BJ)": 1.73, "CCSD(T)": 1.76}, {"member": "e⁻ + AlCl(NH2)2 → Al(NH2)2 + Cl⁻", "ωB97M-V": 1.78, "PBE0-D3(BJ)": 1.59, "r²SCAN-D4": 1.59, "B2GP-PLYP-D3(BJ)": 1.68, "CCSD(T)": 1.72}, {"member": "e⁻ + GaCl(NH2)2 → Ga(NH2)2 + Cl⁻", "ωB97M-V": 0.99, "PBE0-D3(BJ)": 0.99, "r²SCAN-D4": 0.93, "B2GP-PLYP-D3(BJ)": 1.04, "CCSD(T)": 1.07}, {"member": "e⁻ + InCl(NH2)2 → In(NH2)2 + Cl⁻", "ωB97M-V": 0.5, "PBE0-D3(BJ)": 0.46, "r²SCAN-D4": 0.38, "B2GP-PLYP-D3(BJ)": 0.49, "CCSD(T)": 0.53}, {"member": "e⁻ + SiCl(NH2)2 → Si(NH2)2 + Cl⁻", "ωB97M-V": -0.95, "PBE0-D3(BJ)": -0.61, "r²SCAN-D4": -0.53, "B2GP-PLYP-D3(BJ)": -0.76, "CCSD(T)": -0.83}, {"member": "e⁻ + GeCl(NH2)2 → Ge(NH2)2 + Cl⁻", "ωB97M-V": -1.61, "PBE0-D3(BJ)": -1.38, "r²SCAN-D4": -1.35, "B2GP-PLYP-D3(BJ)": -1.52, "CCSD(T)": -1.56}, {"member": "e⁻ + SnCl(NH2)2 → Sn(NH2)2 + Cl⁻", "ωB97M-V": -1.52, "PBE0-D3(BJ)": -1.34, "r²SCAN-D4": -1.28, "B2GP-PLYP-D3(BJ)": -1.53, "CCSD(T)": -1.52}], "agreement": {"margin": 0.05, "all methods": {"on_each_member's_sign": {"agree": 10, "disagree": 0}, "on_each_pair's_order": {"agree": 37, "disagree": 4, "too_close_to_tell": 4}}, "PBE0-D3(BJ) against ωB97M-V": {"on_each_member's_sign": {"agree": 10, "disagree": 0}, "on_each_pair's_order": {"agree": 41, "disagree": 2, "too_close_to_tell": 2}, "mean_difference": 0.076, "mean_absolute_difference_as_percent_of_the_mean_size": 10.2, "mean_absolute_difference_in_changes_between_members_as_percent_of_their_mean_size": 12.7}, "r²SCAN-D4 against ωB97M-V": {"on_each_member's_sign": {"agree": 10, "disagree": 0}, "on_each_pair's_order": {"agree": 39, "disagree": 3, "too_close_to_tell": 3}, "mean_difference": 0.11, "mean_absolute_difference_as_percent_of_the_mean_size": 16.2, "mean_absolute_difference_in_changes_between_members_as_percent_of_their_mean_size": 19.7}, "B2GP-PLYP-D3(BJ) against ωB97M-V": {"on_each_member's_sign": {"agree": 10, "disagree": 0}, "on_each_pair's_order": {"agree": 41, "disagree": 0, "too_close_to_tell": 4}, "mean_difference": 0.052, "mean_absolute_difference_as_percent_of_the_mean_size": 6.5, "mean_absolute_difference_in_changes_between_members_as_percent_of_their_mean_size": 7.4}, "CCSD(T) against ωB97M-V": {"on_each_member's_sign": {"agree": 10, "disagree": 0}, "on_each_pair's_order": {"agree": 42, "disagree": 1, "too_close_to_tell": 2}, "mean_difference": 0.039, "mean_absolute_difference_as_percent_of_the_mean_size": 4.8, "mean_absolute_difference_in_changes_between_members_as_percent_of_their_mean_size": 5.8}}}, {"quantity": "the threshold at 0 K of dissociative ionisation, in eV", "methods_and_checks": ["A threshold is the least energy that an electron has to bring for the parts at rest, with no barrier or resonance calculated, and a negative one means that the step gives out energy. Single points in PySCF, in a triple-zeta basis with diffuse functions (quadruple zeta for CCSD(T)), on ωB97X-D3(BJ) structures, with a shared spin–orbit shift and, unless the value is vertical, zero-point energy. A member may never have been made. Each ion has the lowest form that any start reached. Other isomers weren't searched for, and may lie lower. The check that follows covers only the members that are marked as within it. On 16 measured thresholds of dissociative ionisation (of halomethanes, three hydrides and three carbonyls), ωB97M-V is off by a mean of 0.25 eV (2.1%), which passes the limit of 3% that was set beforehand, as do its trends."], "members": [{"member": "e⁻ + TiCl(NH2)2 → Ti(NH2)2⁺ + Cl + 2 e⁻", "ωB97M-V": 11.35, "PBE0-D3(BJ)": 11.34, "r²SCAN-D4": 11.48, "B2GP-PLYP-D3(BJ)": 11.4, "CCSD(T)": 11.54}, {"member": "e⁻ + ZrCl(NH2)2 → Zr(NH2)2⁺ + Cl + 2 e⁻", "ωB97M-V": 11.45, "PBE0-D3(BJ)": 11.4, "r²SCAN-D4": 11.47, "B2GP-PLYP-D3(BJ)": 11.47, "CCSD(T)": 11.51}, {"member": "e⁻ + HfCl(NH2)2 → Hf(NH2)2⁺ + Cl + 2 e⁻", "ωB97M-V": 11.51, "PBE0-D3(BJ)": 11.43, "r²SCAN-D4": 11.6, "B2GP-PLYP-D3(BJ)": 11.47, "CCSD(T)": 11.54}, {"member": "e⁻ + BCl(NH2)2 → B(NH2)2⁺ + Cl + 2 e⁻", "ωB97M-V": 11.04, "PBE0-D3(BJ)": 11.11, "r²SCAN-D4": 11.12, "B2GP-PLYP-D3(BJ)": 11.01, "CCSD(T)": 11.11}, {"member": "e⁻ + AlCl(NH2)2 → Al(NH2)2⁺ + Cl + 2 e⁻", "ωB97M-V": 11.83, "PBE0-D3(BJ)": 11.83, "r²SCAN-D4": 11.93, "B2GP-PLYP-D3(BJ)": 11.8, "CCSD(T)": 11.89}, {"member": "e⁻ + GaCl(NH2)2 → Ga(NH2)2⁺ + Cl + 2 e⁻", "ωB97M-V": 11.16, "PBE0-D3(BJ)": 11.13, "r²SCAN-D4": 11.24, "B2GP-PLYP-D3(BJ)": 11.14, "CCSD(T)": 11.24}, {"member": "e⁻ + InCl(NH2)2 → In(NH2)2⁺ + Cl + 2 e⁻", "ωB97M-V": 10.72, "PBE0-D3(BJ)": 10.64, "r²SCAN-D4": 10.73, "B2GP-PLYP-D3(BJ)": 10.66, "CCSD(T)": 10.75}, {"member": "e⁻ + SiCl(NH2)2 → Si(NH2)2⁺ + Cl + 2 e⁻", "ωB97M-V": 10.92, "PBE0-D3(BJ)": 11.0, "r²SCAN-D4": 11.01, "B2GP-PLYP-D3(BJ)": 10.88, "CCSD(T)": 10.96}, {"member": "e⁻ + GeCl(NH2)2 → Ge(NH2)2⁺ + Cl + 2 e⁻", "ωB97M-V": 10.66, "PBE0-D3(BJ)": 10.68, "r²SCAN-D4": 10.71, "B2GP-PLYP-D3(BJ)": 10.63, "CCSD(T)": 10.69}, {"member": "e⁻ + SnCl(NH2)2 → Sn(NH2)2⁺ + Cl + 2 e⁻", "ωB97M-V": 10.56, "PBE0-D3(BJ)": 10.53, "r²SCAN-D4": 10.59, "B2GP-PLYP-D3(BJ)": 10.43, "CCSD(T)": 10.53}], "agreement": {"margin": 0.05, "all methods": {"on_each_member's_sign": {"agree": 10, "disagree": 0}, "on_each_pair's_order": {"agree": 40, "disagree": 0, "too_close_to_tell": 5}}, "PBE0-D3(BJ) against ωB97M-V": {"on_each_member's_sign": {"agree": 10, "disagree": 0}, "on_each_pair's_order": {"agree": 42, "disagree": 0, "too_close_to_tell": 3}, "mean_difference": -0.011, "mean_absolute_difference_as_percent_of_the_mean_size": 0.4, "mean_absolute_difference_in_changes_between_members_as_percent_of_their_mean_size": 13.1}, "r²SCAN-D4 against ωB97M-V": {"on_each_member's_sign": {"agree": 10, "disagree": 0}, "on_each_pair's_order": {"agree": 43, "disagree": 0, "too_close_to_tell": 2}, "mean_difference": 0.068, "mean_absolute_difference_as_percent_of_the_mean_size": 0.6, "mean_absolute_difference_in_changes_between_members_as_percent_of_their_mean_size": 9.2}, "B2GP-PLYP-D3(BJ) against ωB97M-V": {"on_each_member's_sign": {"agree": 10, "disagree": 0}, "on_each_pair's_order": {"agree": 43, "disagree": 0, "too_close_to_tell": 2}, "mean_difference": -0.031, "mean_absolute_difference_as_percent_of_the_mean_size": 0.4, "mean_absolute_difference_in_changes_between_members_as_percent_of_their_mean_size": 10.3}, "CCSD(T) against ωB97M-V": {"on_each_member's_sign": {"agree": 10, "disagree": 0}, "on_each_pair's_order": {"agree": 42, "disagree": 0, "too_close_to_tell": 3}, "mean_difference": 0.056, "mean_absolute_difference_as_percent_of_the_mean_size": 0.6, "mean_absolute_difference_in_changes_between_members_as_percent_of_their_mean_size": 11.8}}}, {"quantity": "the threshold at 0 K of dissociative attachment, with the electron on what remains, in eV", "methods_and_checks": ["A threshold is the least energy that an electron has to bring for the parts at rest, with no barrier or resonance calculated, and a negative one means that the step gives out energy. Single points in PySCF, in a triple-zeta basis with diffuse functions (quadruple zeta for CCSD(T)), on ωB97X-D3(BJ) structures, with a shared spin–orbit shift and, unless the value is vertical, zero-point energy. A member may never have been made. Each ion has the lowest form that any start reached. Other isomers weren't searched for, and may lie lower. Thresholds of attachment aren't checked against measurements."], "members": [{"member": "e⁻ + TiCl(NH2)2 → Ti(NH2)2⁻ + Cl", "note": "In the reference determinant of CCSD(T), Ti(NH2)2⁻ is a mixture of spins (⟨S²⟩ is 1.18, against 0.75 for a pure doublet), which makes CCSD(T) and B2GP-PLYP-D3(BJ) less sure.", "ωB97M-V": 4.61, "PBE0-D3(BJ)": 4.68, "r²SCAN-D4": 4.85, "B2GP-PLYP-D3(BJ)": 4.77, "CCSD(T)": 4.62}, {"member": "e⁻ + ZrCl(NH2)2 → Zr(NH2)2⁻ + Cl", "note": "In the reference determinant of B2GP-PLYP-D3(BJ), Zr(NH2)2⁻ is a mixture of spins (⟨S²⟩ is 0.95, against 0.75 for a pure doublet), which makes B2GP-PLYP-D3(BJ) less sure.", "ωB97M-V": 4.99, "PBE0-D3(BJ)": 5.03, "r²SCAN-D4": 5.14, "B2GP-PLYP-D3(BJ)": 5.05, "CCSD(T)": 4.85}, {"member": "e⁻ + HfCl(NH2)2 → Hf(NH2)2⁻ + Cl", "ωB97M-V": 5.11, "PBE0-D3(BJ)": 5.12, "r²SCAN-D4": 5.29, "B2GP-PLYP-D3(BJ)": 5.13, "CCSD(T)": 4.95}, {"member": "e⁻ + BCl(NH2)2 → B(NH2)2⁻ + Cl", "ωB97M-V": 5.34, "PBE0-D3(BJ)": 5.32, "r²SCAN-D4": 5.29, "B2GP-PLYP-D3(BJ)": 5.26, "CCSD(T)": 5.13}, {"member": "e⁻ + AlCl(NH2)2 → Al(NH2)2⁻ + Cl", "ωB97M-V": 4.24, "PBE0-D3(BJ)": 4.17, "r²SCAN-D4": 4.29, "B2GP-PLYP-D3(BJ)": 4.24, "CCSD(T)": 4.15}, {"member": "e⁻ + GaCl(NH2)2 → Ga(NH2)2⁻ + Cl", "ωB97M-V": 3.11, "PBE0-D3(BJ)": 3.16, "r²SCAN-D4": 3.15, "B2GP-PLYP-D3(BJ)": 3.14, "CCSD(T)": 3.1}, {"member": "e⁻ + InCl(NH2)2 → In(NH2)2⁻ + Cl", "ωB97M-V": 2.28, "PBE0-D3(BJ)": 2.29, "r²SCAN-D4": 2.25, "B2GP-PLYP-D3(BJ)": 2.18, "CCSD(T)": 2.18}, {"member": "e⁻ + SnCl(NH2)2 → Sn(NH2)2⁻ + Cl", "ωB97M-V": 2.0, "PBE0-D3(BJ)": 2.04, "r²SCAN-D4": 2.1, "B2GP-PLYP-D3(BJ)": 1.94, "CCSD(T)": 1.89}], "agreement": {"margin": 0.05, "all methods": {"on_each_member's_sign": {"agree": 8, "disagree": 0}, "on_each_pair's_order": {"agree": 27, "disagree": 0, "too_close_to_tell": 1}}, "PBE0-D3(BJ) against ωB97M-V": {"on_each_member's_sign": {"agree": 8, "disagree": 0}, "on_each_pair's_order": {"agree": 28, "disagree": 0}, "mean_difference": 0.0162, "mean_absolute_difference_as_percent_of_the_mean_size": 1.0, "mean_absolute_difference_in_changes_between_members_as_percent_of_their_mean_size": 3.3}, "r²SCAN-D4 against ωB97M-V": {"on_each_member's_sign": {"agree": 8, "disagree": 0}, "on_each_pair's_order": {"agree": 27, "disagree": 0, "too_close_to_tell": 1}, "mean_difference": 0.085, "mean_absolute_difference_as_percent_of_the_mean_size": 2.7, "mean_absolute_difference_in_changes_between_members_as_percent_of_their_mean_size": 7.9}, "B2GP-PLYP-D3(BJ) against ωB97M-V": {"on_each_member's_sign": {"agree": 8, "disagree": 0}, "on_each_pair's_order": {"agree": 28, "disagree": 0}, "mean_difference": 0.00375, "mean_absolute_difference_as_percent_of_the_mean_size": 1.6, "mean_absolute_difference_in_changes_between_members_as_percent_of_their_mean_size": 6.5}, "CCSD(T) against ωB97M-V": {"on_each_member's_sign": {"agree": 8, "disagree": 0}, "on_each_pair's_order": {"agree": 28, "disagree": 0}, "mean_difference": -0.101, "mean_absolute_difference_as_percent_of_the_mean_size": 2.6, "mean_absolute_difference_in_changes_between_members_as_percent_of_their_mean_size": 5.6}}}]}